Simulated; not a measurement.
{"formula": "Cs2MnW3O12", "space_group": "R-3m", "property": "relaxed structure and formation energy", "method": {"name": "r²SCAN+U (U = 1.7 eV on Mn and 3 eV on W)", "program": "dft", "known_error": "On oxides and halides with a U in our tests, it missed measured formation enthalpies by 0.03 eV per atom and volumes by 1% on average. Its competing phases and elements may have used any of our builds. Put on one zero, their energies agreed within 0.13 meV per atom in nine of ten, but about one magnetic run in fifty ended in another state."}, "notes": ["A learned potential took the relaxation's first steps, and DFT finished it. No distortion of lower symmetry was looked for, except any that an order of spins or orbitals brings, so the crystal may be unstable against one.", "The values with spin–orbit coupling rest on a further run, with no atom moved and the spins started along c. All the others leave it out.", "The hull is built from a list of measured and predicted phases of these elements, in the same method. Most of those were relaxed by a learned potential and then loosely by DFT, which in a few left the potential's cell as it was.", "The energies of the metals with a U, and of O₂, F₂ and Cl₂, each have a shift that is fitted to measured formation enthalpies.", "A label such as O1 counts that element's sites, in the structure's order.", "The formation energy is relative to bcc Cs, Mn's fitted energy, W's fitted energy and O₂'s fitted energy.", "Our list of phases has no other structure of this formula, so none was compared.", "The formation energy isn't corrected for spin–orbit coupling.", "In our tests on oxides, the gap in r²SCAN with a U missed measured ones by 0.5 eV on average, and was about as often too wide as too narrow.", "r²SCAN+U can choose the wrong magnetic order, or give one to a crystal that really has none."], "values": {"formation_energy_eV_per_atom": -2.234, "energy_above_hull_meV_per_atom": 3, "band_gap_eV": 1.96, "gap_is_direct": false, "least_direct_gap_eV": 2.03, "density_g_per_cm3": 6.72, "volume_Å3_per_atom": 14.62, "magnetic_order": "ferromagnetic", "kind_of_order_is_decided_in_this_method": true, "net_moment_μB_per_formula_unit": 3.0, "band_gap_with_spin_orbit_eV": 1.92, "dimensions_of_bonding": 3, "is_polar": false, "nearest_neighbours_Å": {"W–O": 1.87, "Mn–O": 1.88, "Cs–O": 3.19}, "neighbours": {"Cs": "9 O (3 at 3.19, 3 at 3.21 and 3 at 3.47 Å) [9 more O at 3.70 to 3.74 Å]", "Mn": "6 O at 1.88 Å [MnO₆ octahedron]", "W": "6 O (2 at 1.87 and 4 at 1.93 Å) [WO₆ octahedron]", "O1": "1 W at 1.87 Å, 1 Mn at 1.88 Å (W–O–Mn 144°) and 1 Cs at 3.19 Å", "O2": "2 W at 1.93 Å (140° apart) and 2 Cs at 3.21 and 3.47 Å"}, "shortest_distances_of_other_pairs_Å": {"Mn–W": 3.56, "W–W": 3.63}, "lowest_mixture_of_other_formulas": [{"formula": "Cs6W11O36", "space_group": "R-3c", "share_of_atoms": 0.767, "formation_energy_eV_per_atom": -2.316}, {"formula": "CsMn6O12", "space_group": "C2/m", "share_of_atoms": 0.176, "formation_energy_eV_per_atom": -1.931, "structure_is_by_analogy": true}, {"formula": "Cs2WO4", "space_group": "Pnma", "share_of_atoms": 0.053, "formation_energy_eV_per_atom": -2.317, "structure_is_from": "the Materials Project"}, {"formula": "O2", "share_of_atoms": 0.005}], "energy_above_that_mixture_meV_per_atom": 3}, "structure": {"cell": {"a": 7.262, "c": 17.283}, "sites": [["Cs", "6c", 0, 0, 0.3705], ["Mn", "3a", 0, 0, 0], ["W", "9d", 0.5, 0, 0.5], ["O", "18h", 0.1211, 0.8789, 0.9362], ["O", "18h", 0.1235, 0.8765, 0.1907]], "relaxed_in": "r²SCAN+U (U = 1.7 eV on Mn and 3 eV on W)", "before_relaxation": {"source": "a calculated one from the Alexandria database", "space_group": "R-3m", "cell": {"a": 7.383, "c": 17.591}, "sites": [["Cs", "6c", 0, 0, 0.3703], ["Mn", "3a", 0, 0, 0], ["W", "9d", 0.5, 0, 0.5], ["O", "18h", 0.1219, 0.8781, 0.9365], ["O", "18h", 0.124, 0.876, 0.1909]]}}, "notes_on_the_results": {"notes": ["Through its 6 O, Mn shares corners with 6 W. Through its 6 O, W shares corners with 2 Mn and 4 W (W–O–W 140°). That count leaves out Cs.", "Occupations of the d shells' natural orbitals, out of 1 for each spin, with U = 1.7 eV on Mn and 3 eV on W: Mn, majority 0.99 × 3, 0.45 × 2 and minority 0.31 × 2, 0.14 × 2, 0.13; W, 0.40, 0.38, 0.36, 0.34, 0.31 in both spins.", "The band gap is indirect, from a point near k = (0.25, 0.25, 0) to Γ. Both edges of the gap belong to the majority spin. The least direct gap within one spin lies at a point near k = (0.27, 0, 0.25). Here k is in the reciprocal axes of the conventional cell."]}, "run_times": {"relaxation_and_ground_state": ["The learned potential PET-OMat, first guess at the structure, which DFT may not use (18 atoms): 6 s on 4 vCPUs (AMD EPYC).", "r²SCAN+U single point, 4 runs (spin-polarised): from 6 s (18 atoms, 3×3×3 k-mesh, light settings) to 12 s (36 atoms, 16 k-points, light settings) on 4 vCPUs (AMD EPYC), summing to 35 s.", "r²SCAN+U single point, 7 runs (spin-polarised): from 10 s (18 atoms, 175 k-points) to 2.4 min (72 atoms, 64 k-points) on 16 vCPUs (Intel Xeon), summing to 4.8 min.", "r²SCAN+U relaxation (18 atoms, 50 k-points, spin-polarised, 5 steps): 25 s on 16 vCPUs (Intel Xeon).", "r²SCAN+U single point (18 atoms, 3×3×3 k-mesh, light settings): 6 s on 4 vCPUs (AMD EPYC).", "r²SCAN+U single point with band energies, 4 runs (18 atoms, 256 k-points, spin-polarised): from 10 s (bands at 4 k-points) to 47 s (bands at 30 k-points) on 16 vCPUs (Intel Xeon), summing to 92 s.", "r²SCAN+U single point with band energies (18 atoms, 3×3×3 k-mesh, bands at 14 k-points, spin-polarised): 9 s on 4 vCPUs (AMD EPYC).", "r²SCAN+U+SOC single point with band energies (18 atoms, 3×3×3 k-mesh, bands at 14 k-points): 12 s on 16 vCPUs (Intel Xeon).", "Together these used 1.9 vCPU-hours."]}}